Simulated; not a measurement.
{"formula": "VCuAu2", "space_group": "P4/mmm", "property": "relaxed structure and formation energy", "method": {"name": "r²SCAN", "program": "our DFT code", "known_error": "On magnetic metals in our tests, it missed measured formation enthalpies by 0.08 eV per atom and volumes by 2% on average. Its competing phases and elements may have used any of our builds. Put on one zero, their energies agreed within 0.13 meV per atom in nine of ten, but about one magnetic run in fifty ended in another state."}, "notes": ["A learned potential took the relaxation's first steps, and DFT finished it. No distortion of lower symmetry was looked for, except any that an order of spins or orbitals brings, so the crystal may be unstable against one.", "The values with spin–orbit coupling rest on a further run, with no atom moved and the spins started along c. All the others leave it out. In our tests on six compounds, our DFT code and VASP differed by 0.01 eV per atom on average in the coupling's effect on the formation energy.", "The hull is built from a list of measured and predicted phases of these elements, in the same method. Most of those were relaxed by a learned potential and then loosely by DFT, which in a few left the potential's cell as it was.", "In our tests the cohesive energies of 22 transition metals missed by 0.4 eV per atom on average, and a compound carries its elements' errors in proportion.", "The states at the Fermi level are averaged over about 0.1 eV.", "The formation energy is relative to bcc V, fcc Cu and fcc Au.", "Our list of phases has no other structure of this formula, so none was compared.", "r²SCAN can give a metal moments that are too large, or that the real one lacks, and can choose the wrong order."], "structure": {"cell": {"a": 2.868, "c": 7.417}, "sites": [["V", "1a", 0, 0, 0], ["Cu", "1b", 0, 0, 0.5], ["Au", "2h", 0.5, 0.5, 0.2604]], "relaxed_in": "r²SCAN", "before_relaxation": {"source": "a calculated one from the Alexandria database", "space_group": "P4/mmm", "cell": {"a": 2.819, "c": 7.754}, "sites": [["V", "1a", 0, 0, 0], ["Cu", "1b", 0, 0, 0.5], ["Au", "2h", 0.5, 0.5, 0.2528]]}}, "values": {"formation_energy_eV_per_atom": -0.113, "energy_above_hull_meV_per_atom": 13, "cohesive_energy_eV_per_atom": 3.97, "band_gap_eV": 0.0, "states_at_fermi_level_per_eV_per_atom": 0.36, "unenhanced_sommerfeld_coefficient_mJ_per_K2_per_mol_of_atoms": 0.84, "density_g_per_cm3": 13.84, "volume_Å3_per_atom": 15.25, "magnetic_order": "antiferromagnetic", "kind_of_order_is_decided_in_this_method": true, "net_moment_μB_per_formula_unit": 0.0, "formation_energy_with_spin_orbit_eV_per_atom": -0.136, "band_gap_with_spin_orbit_eV": 0.0, "states_at_fermi_level_with_spin_orbit_per_eV_per_atom": 0.37, "dimensions_of_bonding": 3, "is_polar": false, "nearest_neighbours_Å": {"Cu–Au": 2.7, "V–Au": 2.8}, "neighbours": {"V": "8 Au at 2.80 Å and 4 V at 2.87 Å [cuboctahedron]", "Cu": "8 Au at 2.70 Å and 4 Cu at 2.87 Å [cuboctahedron]", "Au": "4 Cu at 2.70 Å, 4 V at 2.80 Å and 4 Au at 2.87 Å [cuboctahedron]"}, "shortest_distances_of_other_pairs_Å": {"V–Cu": 3.71}, "lowest_mixture_of_other_formulas": [{"formula": "VAu2", "space_group": "Immm", "share_of_atoms": 0.75, "formation_energy_eV_per_atom": -0.168, "structure_is_from": "the Materials Project"}, {"formula": "Cu", "share_of_atoms": 0.25}], "energy_above_that_mixture_meV_per_atom": 13}, "run_times": {"relaxation_and_ground_state": ["The learned potential PET-OMat, first guess at the structure, which DFT may not use (4 atoms): 14 s on 4 vCPUs (AMD EPYC).", "Our DFT code, r²SCAN single point, 20 runs: from 6 s (4 atoms, 128 k-points, spin-polarised) to 28 s (8 atoms, 400 k-points, spin-polarised, light settings) on 4 vCPUs, summing to 4.3 min.", "Our DFT code, r²SCAN single point, 3 runs (16 atoms, spin-polarised, light settings): from 12 s (200 k-points) to 23 s (192 k-points) on 16 vCPUs (AMD EPYC), summing to 53 s.", "Our DFT code, r²SCAN relaxation, 2 runs (4 atoms, spin-polarised): 20 s (600 k-points, 7 steps) and 26 s (588 k-points, 6 steps) on 4 vCPUs.", "Our DFT code, r²SCAN relaxation, 3 runs (spin-polarised): from 8 s (8 atoms, 294 k-points, 6 steps) to 31 s (16 atoms, 243 k-points, 5 steps) on 16 vCPUs (AMD EPYC), summing to 58 s.", "Our DFT code, r²SCAN single point with band energies (8 atoms, 720 k-points, bands at 186 k-points, spin-polarised): 16 s on 16 vCPUs (AMD EPYC).", "Our DFT code, r²SCAN single point with density of states (8 atoms, 144 k-points, 1,152-point k-mesh for the density of states, spin-polarised): 12 s on 16 vCPUs (AMD EPYC).", "Our DFT code, r²SCAN+SOC single point with density of states (8 atoms, 144 k-points, 1,152-point k-mesh for the density of states): 25 s on 16 vCPUs (AMD EPYC).", "Together these used 65 vCPU-minutes."]}}